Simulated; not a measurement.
{"formula": "LiMnO2", "space_group": "Pmmn", "property": "magnetic ground state among collinear orders", "method": {"name": "r²SCAN+U (U = 1.7 eV on Mn)", "program": "dft", "known_error": "On oxides and halides with a U in our tests, it told rightly whether a magnet has a net moment or is an antiferromagnet in 158 of 184, missed measured ordered moments by 0.3 μB on average, and gave an order to 10 of 11 that really have none. Its competing phases and elements may have used one too. Put on one zero, their energies agreed within 0.13 meV per atom in nine of ten, but about one magnetic run in fifty ended in another state."}, "notes": ["The moments are spins alone, and a site's is that within a sphere whose radius is about 0.4 of its atom's shortest bond.", "A real form can lie above another if it is made at high pressure or temperature. DFT can also misrank two forms, as r²SCAN puts rutile above anatase, and hcp Co above bcc.", "In our tests on oxides, the gap in r²SCAN with a U missed measured ones by 0.5 eV on average, and was about as often too wide as too narrow."], "caution": "Some of these results are doubtful; see the notes after them.", "structure": {"origin_choice": 2, "cell": {"a": 2.81, "b": 4.575, "c": 5.731}, "sites": [["Li", "2a", 0.25, 0.25, 0.1169], ["Mn", "2a", 0.25, 0.25, 0.6354], ["O", "2b", 0.25, 0.75, 0.1402], ["O", "2b", 0.25, 0.75, 0.6]], "relaxed_in": "r²SCAN+U (U = 1.7 eV on Mn)", "starting_structure": "a measured one from the Crystallography Open Database"}, "values": {"magnetic_order": "antiferromagnetic", "kind_of_order_is_decided_in_this_method": true, "net_moment_μB_per_formula_unit": 0.0, "site_moments_μB": {"Mn": [3.27, -3.27]}, "list_of_orders": [{"order": "the ground state's order (spins opposed in all of the Mn–Mn pairs at 2.82 Å, half at 3.13 Å, all at 4.61 Å and all at 5.73 Å)", "energy_meV_per_magnetic_atom": -91}, {"order": "spins opposed in all of the Mn–Mn pairs at 2.82 Å, half at 3.13 Å, all at 4.61 Å and none at 5.73 Å", "energy_meV_per_magnetic_atom": -90}, {"order": "spins opposed in all of the Mn–Mn pairs at 2.82 Å, half at 3.13 Å, none at 4.61 Å and all at 5.73 Å", "energy_meV_per_magnetic_atom": -52}, {"order": "spins opposed in all of the Mn–Mn pairs at 2.82 Å, half at 3.13 Å, none at 4.61 Å and none at 5.73 Å", "energy_meV_per_magnetic_atom": -51}, {"order": "parallel spins", "energy_meV_per_magnetic_atom": 0}]}, "measured": ["The measured magnetic order is antiferromagnetic, in a pattern that doubles all three axes, at 11 K, by neutron diffraction, on a powder (Greedan et al., Journal of Solid State Chemistry, 1997).", "The measured ordered moment of its Mn atoms is 3.69 μB, at 11 K, by neutron diffraction, on a powder (Greedan et al., Journal of Solid State Chemistry, 1997).", "A real order can be non-collinear, or repeat over a longer distance than any of the few arrangements that are calculated.", "An ordered moment that is measured by neutrons includes the orbital part, and in an antiferromagnet is lowered by zero-point fluctuations of the spins, while a calculated one is the spin within a sphere."], "ground_state": {"method": "r²SCAN+U", "program": "dft", "energy_above_hull_meV_per_atom": 10}, "notes_on_the_results": {"notes": ["By their coarse meshes of k-points, the list's energies can be several meV off.", "The crystal lies 10 meV per atom above another structure of this formula, one built by analogy with a form of LiDyO₂, in space group P2_1/c.", "Spins are opposed in all of the Mn–Mn pairs at 2.81 Å and in half at 3.10 Å. The pairs that O bridges at over 140° are Mn–O–Mn at 4.57 Å (170°), all opposed.", "This is the lowest state found from 11 collinear starts. The list's distances and energies, per Mn, are from rougher runs with fewer k-points, on the structure relaxed from parallel spins. With the two compared states relaxed and with the full k-points, this state lies 93 meV per Mn below parallel spins. The list leaves out further states, from −49 up.", "The electrons with a U may settle in several states, and this is the lowest that a search found in this cell."]}}